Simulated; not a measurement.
{"formula": "MgCoNi14", "space_group": "Amm2", "property": "magnetocrystalline anisotropy and orbital moments", "method": {"name": "r²SCAN with spin–orbit coupling, in the projected form, by second variation, summed by tetrahedra, without the spins' canting", "program": "dft", "known_error": "On 20 ferromagnetic metals in our tests, given their measured structures and orders, it had the measured easy direction for 16 and the anisotropy constant within a factor of two for 10, but another order can reverse its sign. r²SCAN has no unique form for spins that can tilt. On 60 random magnets with small cells, in the DFT code but with smearing, older PAW data and coarser k-meshes, the spin–orbit part in its multicollinear form, which we trust less, differed from the projected form's by a median of 21%, and had the other sign for 6."}, "notes": ["The anisotropy field is 2K/M, the magnetic hardness is √(K/μ₀M²), and the bound on the energy product is for a coercivity as large as that field.", "The anisotropy is for 0 K, and includes the dipolar energy. We haven't tested the orbital moments against measurements.", "An element's sites are numbered as they come in the structure.", "The remaining notes are on the crystal's structure and ground state.", "r²SCAN puts the magnetic metals Cr, Fe and Co too low in energy beside many of their compounds, so one that has been made can seem unstable, most of all where that element is among its competing phases.", "r²SCAN can give a metal moments that are too large, or that the real one lacks, and can choose the wrong order."], "structure": {"cell": {"a": 8.126, "b": 4.966, "c": 8.582}, "sites": [["Mg", "2a", 0, 0, 0], ["Co", "2a", 0, 0, 0.4999], ["Ni", "2b", 0.5, 0, 0.3316], ["Ni", "2b", 0.5, 0, 0.8304], ["Ni", "4c", 0.2461, 0, 0.6637], ["Ni", "4c", 0.255, 0, 0.1657], ["Ni", "4d", 0, 0.2495, 0.2506], ["Ni", "4e", 0.5, 0.2487, 0.5827], ["Ni", "8f", 0.2537, 0.2465, 0.4136]], "relaxed_in": "r²SCAN", "starting_structure": "a calculated one from the Alexandria database"}, "values": {"anisotropy_constant_MJ_per_m3": 0.1, "anisotropy_energy_meV_per_magnetic_atom": 0.0074, "easy_axis": "c", "hard_axis": "a", "direction_is_clear_of_the_k_point_error": true, "anisotropy_field_T": 0.34, "magnetic_hardness_parameter": 0.47, "bound_on_the_energy_product_kJ_per_m3": 115, "spin_magnetisation_T": 0.76, "orbital_moments_μB": {"spins along c": {"Co": 0.083, "Ni1": 0.059, "Ni2": 0.056, "Ni3": 0.054, "Ni4": 0.051, "Ni5": 0.042, "Ni6": 0.049, "Ni7": 0.048}, "spins along b": {"Co": 0.087, "Ni1": 0.058, "Ni2": 0.059, "Ni3": 0.057, "Ni4": 0.051, "Ni5": 0.038, "Ni6": 0.046, "Ni7": 0.047}}}, "ground_state": {"method": "r²SCAN", "program": "dft", "energy_above_hull_meV_per_atom": 68, "magnetic_order": "ferromagnetic"}, "notes_on_the_results": {"notes": ["Spin–orbit coupling is added to the collinear state by second variation. In r²SCAN the spin moments within atomic spheres are Mg −0.05, Co 1.90, Ni1 0.83, Ni2 0.77, Ni3 0.81, Ni4 0.75, Ni5 0.66, Ni6 0.81, Ni7 0.75 μB. The magnetic atoms are taken to be those of Co, Ni1, Ni2, Ni3, Ni4, Ni5, Ni6 and Ni7.", "The easiest direction is c. Spins along b cost 0.0074 meV per magnetic atom more, and along a, the hardest, 0.0082. The barrier between the first two is K = 0.103 MJ/m³, to within about 0.039 from the k-points and how they are summed.", "In meV per magnetic atom, the energy along b less that along c is made of +0.0066 from spin–orbit coupling in second variation with smearing, −0.0003 from removing the smearing and +0.0012 from the dipolar fields between the atoms (without a sample's shape). Half the change in each element's spin–orbit energy is Mg +0.0000, Co +0.0032, Ni +0.0035. That splits what two elements cause together equally between them, and would add up to the first part if second order were exact.", "Orbital moments are means over a site's atoms, projected on orthogonalised (Löwdin) atomic orbitals, in second variation, and positive where parallel to the atom's spin.", "The dipolar part is summed over the spin density of the run without spin–orbit coupling. It leaves out each atom's field on itself, taking an atom to be all the points that lie nearest to it.", "In its projected form, r²SCAN sees the spin density only along the direction that is being tested, so a tilt of the spins away from that direction has no exchange field. Symmetry lets the spins cant when they lie along some of these directions. The projected form leaves out the energy of that canting, which can exceed the whole anisotropy, and reverse its sign.", "The finest k-mesh has 2,048 points. The directions' energies are summed on it by tetrahedra, which have no smearing but converge more slowly with the k-mesh. The density, the spin and orbital moments and the elements' shares have a Gaussian smearing of 0.1 eV. The PAW data and the cutoff, of 561 eV, are the defaults of the DFT code."]}, "run_times": {"this_property": ["r²SCAN single point (16 atoms, 256 k-points, spin-polarised): 73 s on 8 vCPUs (Intel Xeon).", "NumPy and SciPy, dipolar sum over the spin density: 7 s on 8 vCPUs (Intel Xeon).", "r²SCAN single point with force-theorem magnetic anisotropy, continued from the converged state (16 atoms, 256 k-points, 2,048-point k-mesh for the non-self-consistent bands, spin-polarised): 16 min on 8 vCPUs (Intel Xeon).", "Together these used 2.3 vCPU-hours."]}}